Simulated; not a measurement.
{"series": "Core levels after adsorption of butyl compounds, BuX, on α-cristobalite SiO₂(101) with 4.9 single silanols per nm²", "what_changes": "the head group X", "about": "These values are gathered from the members' own records, and the series may have further members that aren't given here. A pair of members is compared in the methods that have both. The methods disagree on it if two put it in opposite orders, each by more than any stated margin, and it's otherwise too close to tell if one is within that margin. Signs are counted likewise. A percentage is null where the mean size is within the margin. Agreement between methods doesn't show that they're right.", "quantities": [{"quantity": "shift of the named atom's line from the free molecule's, in eV", "methods_and_checks": ["Plane-wave PAW DFT in VASP 6.6.1, as the difference of total energies with and without a core hole, corrected on a surface for the hole's periodic images. Each functional takes the same structure, which r²SCAN+rVV10 in our DFT code relaxed, mostly from a learned potential's proposal. Each element's binding energies are tied to one measured line, so the functionals' agreement on their size shows little, and it's their changes between members that test them. The runs have a frozen core, and on our test molecules r²SCAN's 2p shifts of Al, Si, P and S were on average 6 to 7% larger than all-electron PySCF's, by up to 0.6 eV, and some metals' were off by as large a share or more. A small shift whose initial- and final-state parts nearly cancel can be off by a larger one. A member with unlike atoms of an element gives the sort that its note names. Unless the quantity names an element, that atom can be of another element from one member to the next, as the one that binds comes first. Outside metals each face has its own zero, its vacuum level, so a change of binding energy between faces includes that of their potentials, and spectra wouldn't show it as it stands. Members can differ in their site and coverage, and their own records have the known errors."], "members": [{"member": "BuNH2", "note": "1s of N in BuNH2 (which has no bond to the surface), bonded to 2 H and C; counted from free BuNH2's N bonded to 2 H and C; its sort is unchecked against measurements", "r²SCAN": 0.58, "HSE06": 0.57, "PBEsol": 0.55}, {"member": "BuOH", "note": "1s of O in BuOH (which has no bond to the surface), bonded to H and C; counted from free BuOH's O bonded to H and C; its sort is unchecked against measurements", "r²SCAN": 0.13, "HSE06": 0.13, "PBEsol": 0.11}, {"member": "BuSH", "note": "2p3/2 of S in BuSH (which has no bond to the surface), bonded to H and C; counted from free BuSH's S bonded to H and C; its sort is unchecked against measurements", "r²SCAN": -0.03, "HSE06": -0.04, "PBEsol": -0.08}, {"member": "BuPO3H2", "note": "2p3/2 of P in BuPO3H2 (which has no bond to the surface), bonded to 3 O and C; counted from free BuPO3H2's P bonded to 3 O and C; its sort is unchecked against measurements", "r²SCAN": -0.01, "HSE06": -0.01, "PBEsol": -0.07}], "agreement": {"margin": 0.1, "all methods": {"on_each_member's_sign": {"agree": 2, "disagree": 0, "too_close_to_tell": 2}, "on_each_pair's_order": {"agree": 5, "disagree": 0, "too_close_to_tell": 1}}, "HSE06 against r²SCAN": {"on_each_member's_sign": {"agree": 2, "disagree": 0, "too_close_to_tell": 2}, "on_each_pair's_order": {"agree": 5, "disagree": 0, "too_close_to_tell": 1}, "mean_difference": -0.005, "mean_absolute_difference_as_percent_of_the_mean_size": 2.7, "mean_absolute_difference_in_changes_between_members_as_percent_of_their_mean_size": 2.0}, "PBEsol against r²SCAN": {"on_each_member's_sign": {"agree": 2, "disagree": 0, "too_close_to_tell": 2}, "on_each_pair's_order": {"agree": 5, "disagree": 0, "too_close_to_tell": 1}, "mean_difference": -0.04, "mean_absolute_difference_as_percent_of_the_mean_size": 21.3, "mean_absolute_difference_in_changes_between_members_as_percent_of_their_mean_size": 7.1}}}, {"quantity": "C 1s binding energy from the clean face's vacuum level, in eV", "methods_and_checks": ["Plane-wave PAW DFT in VASP 6.6.1, as the difference of total energies with and without a core hole, corrected on a surface for the hole's periodic images. Each functional takes the same structure, which r²SCAN+rVV10 in our DFT code relaxed, mostly from a learned potential's proposal. Each element's binding energies are tied to one measured line, so the functionals' agreement on their size shows little, and it's their changes between members that test them. The runs have a frozen core, and on our test molecules r²SCAN's 2p shifts of Al, Si, P and S were on average 6 to 7% larger than all-electron PySCF's, by up to 0.6 eV, and some metals' were off by as large a share or more. A small shift whose initial- and final-state parts nearly cancel can be off by a larger one. A member with unlike atoms of an element gives the sort that its note names. Unless the quantity names an element, that atom can be of another element from one member to the next, as the one that binds comes first. Outside metals each face has its own zero, its vacuum level, so a change of binding energy between faces includes that of their potentials, and spectra wouldn't show it as it stands. Members can differ in their site and coverage, and their own records have the known errors."], "members": [{"member": "BuNH2", "note": "1s of C in BuNH2 (which has no bond to the surface), bonded to 2 H, N and C; its sort is unchecked against measurements", "r²SCAN": 291.32, "HSE06": 291.35, "PBEsol": 291.31}, {"member": "BuOH", "note": "1s of C in BuOH (which has no bond to the surface), bonded to 2 H, O and C; its sort is unchecked against measurements", "r²SCAN": 292.27, "HSE06": 292.32, "PBEsol": 292.24}, {"member": "BuSH", "note": "1s of C in BuSH (which has no bond to the surface), bonded to 2 H, C and S; its sort is unchecked against measurements", "r²SCAN": 291.0, "HSE06": 291.02, "PBEsol": 290.99}, {"member": "BuPO3H2", "note": "1s of C in BuPO3H2 (which has no bond to the surface), bonded to 2 H, C and P; its sort is unchecked against measurements", "r²SCAN": 290.75, "HSE06": 290.82, "PBEsol": 290.78}], "agreement": {"margin": 0.1, "all methods": {"on_each_member's_sign": {"agree": 4, "disagree": 0}, "on_each_pair's_order": {"agree": 6, "disagree": 0}}, "HSE06 against r²SCAN": {"on_each_member's_sign": {"agree": 4, "disagree": 0}, "on_each_pair's_order": {"agree": 6, "disagree": 0}, "mean_difference": 0.0425, "mean_absolute_difference_as_percent_of_the_mean_size": 0.0, "mean_absolute_difference_in_changes_between_members_as_percent_of_their_mean_size": 3.5}, "PBEsol against r²SCAN": {"on_each_member's_sign": {"agree": 4, "disagree": 0}, "on_each_pair's_order": {"agree": 6, "disagree": 0}, "mean_difference": -0.005, "mean_absolute_difference_as_percent_of_the_mean_size": 0.0, "mean_absolute_difference_in_changes_between_members_as_percent_of_their_mean_size": 3.7}}}, {"quantity": "O 1s binding energy from the clean face's vacuum level, in eV", "methods_and_checks": ["Plane-wave PAW DFT in VASP 6.6.1, as the difference of total energies with and without a core hole, corrected on a surface for the hole's periodic images. Each functional takes the same structure, which r²SCAN+rVV10 in our DFT code relaxed, mostly from a learned potential's proposal. Each element's binding energies are tied to one measured line, so the functionals' agreement on their size shows little, and it's their changes between members that test them. The runs have a frozen core, and on our test molecules r²SCAN's 2p shifts of Al, Si, P and S were on average 6 to 7% larger than all-electron PySCF's, by up to 0.6 eV, and some metals' were off by as large a share or more. A small shift whose initial- and final-state parts nearly cancel can be off by a larger one. A member with unlike atoms of an element gives the sort that its note names. Unless the quantity names an element, that atom can be of another element from one member to the next, as the one that binds comes first. Outside metals each face has its own zero, its vacuum level, so a change of binding energy between faces includes that of their potentials, and spectra wouldn't show it as it stands. Members can differ in their site and coverage, and their own records have the known errors."], "members": [{"member": "BuOH", "note": "1s of O in BuOH (which has no bond to the surface), bonded to H and C; its sort is unchecked against measurements", "r²SCAN": 538.77, "HSE06": 538.76, "PBEsol": 538.82}, {"member": "BuPO3H2", "note": "1s of O in BuPO3H2 (which has no bond to the surface), bonded to P; its sort is unchecked against measurements", "r²SCAN": 536.91, "HSE06": 536.88, "PBEsol": 536.97}], "agreement": {"margin": 0.1, "all methods": {"on_each_member's_sign": {"agree": 2, "disagree": 0}, "on_each_pair's_order": {"agree": 1, "disagree": 0}}, "HSE06 against r²SCAN": {"on_each_member's_sign": {"agree": 2, "disagree": 0}, "on_each_pair's_order": {"agree": 1, "disagree": 0}, "mean_difference": -0.02, "mean_absolute_difference_as_percent_of_the_mean_size": 0.0, "mean_absolute_difference_in_changes_between_members_as_percent_of_their_mean_size": 1.1}, "PBEsol against r²SCAN": {"on_each_member's_sign": {"agree": 2, "disagree": 0}, "on_each_pair's_order": {"agree": 1, "disagree": 0}, "mean_difference": 0.055, "mean_absolute_difference_as_percent_of_the_mean_size": 0.0, "mean_absolute_difference_in_changes_between_members_as_percent_of_their_mean_size": 0.5}}}]}